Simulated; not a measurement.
{"formula": "MnPdP", "space_group": "P-62m", "property": "plasma frequency and Fermi velocity", "method": {"name": "r²SCAN", "program": "The DFT code and BoltzTraP2 26.3.1", "known_error": "In our tests on 28 metals, its plasma frequencies missed the measured ones by 13% in the median and were mostly too high, most of all in the magnets Fe and FeSn, at 1.7 and 2.6 times the measured."}, "notes": ["BoltzTraP2 interpolated the bands from 463 irreducible k-points. The sums over the Fermi surface are at 300 K, without spin–orbit coupling, averaged over magnetic domains. The plasma frequency is Drude's, unscreened. All electrons are taken to have one mean free path λ, which isn't calculated. Correlations that make electrons heavier are left out.", "These are the figures of the magnetic order that is given, and can change much with that order.", "The remaining notes are on the crystal's structure and ground state.", "r²SCAN can give a metal moments that are too large, or that the real one lacks, and can choose the wrong order.", "r²SCAN's large moments on Mn made several metals' volumes over 5% too large in our tests."], "caution": "The crystal's structure or ground state is in some doubt; see the notes after the results.", "values": {"plasma_frequency_eV": 1.88, "rms_fermi_velocity_1e5_m_per_s": 2.16, "resistivity_times_mean_free_path_1e-16_ohm_m2": 32.6, "lowest_plasma_frequency_eV": 1.61, "highest_plasma_frequency_eV": 2.32, "resistivity_times_mean_free_path_along_best_axis_1e-16_ohm_m2": 22.6, "resistivity_times_mean_free_path_along_worst_axis_1e-16_ohm_m2": 41.7}, "structure": {"cell": {"a": 6.217, "c": 3.674}, "sites": [["Mn", "3f", 0.2604, 0, 0], ["Pd", "3g", 0.602, 0, 0.5], ["P", "1b", 0, 0, 0.5], ["P", "2c", "1/3", "2/3", 0]], "relaxed_in": "r²SCAN", "starting_structure": "a calculated one from the Open Quantum Materials Database"}, "ground_state": {"method": "r²SCAN", "program": "dft", "energy_above_hull_meV_per_atom": 63, "magnetic_order": "antiferromagnetic", "kind_of_order_is_decided_in_this_method": false}, "notes_on_the_results": {"notes": ["The plasma frequency is 1.61 eV in the ab plane and 2.32 along c, with a root mean square of 1.88. On their own k-mesh, these sums have 0.39 states per eV and atom at the Fermi level.", "The resistivity times λ is 41.7 × 10⁻¹⁶ Ω m² in the ab plane and 22.6 along c, with a harmonic mean of 32.6.", "The remaining notes are on the crystal's structure and ground state.", "Another structure of this formula, one from the Materials Project in space group P-62m too but with its atoms arranged differently, lies 48 meV per atom below the crystal.", "The magnetic order is undecided, since the lowest states are too close to rank with confidence.", "In its magnetic order, a distortion shifts atoms by up to 0.02 Å, which is averaged out in the structure that is given."]}, "run_times": {"this_property": ["r²SCAN single point with band energies, 6 runs (18 atoms, 512 k-points, spin-polarised): from 34 s (bands at 72 k-points) to 3.1 min (bands at 232 k-points) on 16 vCPUs, summing to 9.8 min.", "BoltzTraP2, band interpolation and Boltzmann transport, 3 runs (18 atoms, 12 bands): from 3 s (72 irreducible k-points) to 5 s (463 irreducible k-points) on 4 vCPUs (AMD EPYC), summing to 12 s.", "Together these used 2.6 vCPU-hours."]}}